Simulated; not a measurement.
{"formula": "CaTiO3", "space_group": "Pnma", "property": "doping limits", "method": {"name": "r²SCAN supercells of the charged native defects, at one k-point, corrected for their size, and set against HSE06's band edges", "program": "VASP 6.6.1, with our DFT code for the band edges and the permittivity, and pydefect 0.10.1 for the correction", "known_error": "Where two crystals' limits differed by 0.75 eV or more, the one with the lower value had reached the higher measured carrier density in 26 of 26 p-type pairs, mostly against three oxides, and 36 of 47 n-type ones, and in wide gaps the limits can be too hopeful by 0.7 eV or more."}, "notes": ["A limit is the Fermi level at which the first of these native defects costs nothing, and says nothing of whether a dopant dissolves or is shallow.", "Aligned by the mean electrostatic potential, HSE06's valence-band top lies 0.67 eV below r²SCAN's, and its conduction-band bottom 0.44 eV above r²SCAN's, whose gap is 2.81 eV with the supercell's settings. HSE06 can make a gap this wide too narrow, and both limits too hopeful. In our tests the limits were up to 0.7 eV too hopeful in main-group oxides and nitrides, and the gaps fell shortest in salts, while those of titanates and a tantalate were about right. The chemical potentials are bounded by the crystal's competing phases, calculated in our DFT code with r²SCAN at 0 K, and by O₂ at 1000 K and 1 bar, with free energies from CODATA and the NIST-JANAF tables. Any lower form of its own formula is ignored.", "The remaining notes are on the crystal's structure and ground state.", "The gap in r²SCAN is typically 20 to 30% too narrow, by our tests."], "caution": "Some of these results are doubtful; see the notes after them.", "values": {"host_band_gap_eV": 3.92, "p_type_limit_above_valence_band_eV": 1.28, "n_type_limit_below_conduction_band_eV": -0.97, "growth_for_these_limits": "the best for each doping"}, "structure": {"cell": {"a": 5.451, "b": 7.624, "c": 5.362}, "sites": [["Ca", "4c", 0.042, 0.25, 0.4913], ["Ti", "4a", 0, 0, 0], ["O", "4c", 0.481, 0.25, 0.5768], ["O", "8d", 0.21, 0.5403, 0.7094]], "relaxed_in": "r²SCAN", "starting_structure": "a measured one from the Crystallography Open Database"}, "ground_state": {"method": "r²SCAN", "program": "our DFT code", "energy_above_hull_meV_per_atom": 0, "magnetic_order": "none"}, "notes_on_the_results": {"notes": ["By its imaginary polar vibration the perfect crystal would distort at 0 K, and these numbers are for the undistorted form.", "The limits are from vacancies of Ca, Ti and O; interstitial Ca, Ti and O; the antisites O on Ca, O on Ti, Ca on O, Ti on O, Ti on Ca and Ca on Ti. Net charges are in brackets, with any spin. With its electrons paired, each is taken at its usual charges, or, if it has none, at growing charges of both signs, up to one that is too great for it, and beyond 4 only as far as its ions' full charges lead. Unpaired electrons are tried where one of those states has a level for them. A listed state needn't be the defect's stable one anywhere in the gap, and at a high charge may include carriers that the host traps beside it. The supercell has 80 atoms, and its images lie 10.7 Å apart. There, at one mean-value k-point, away from Γ, VASP relaxed 66 defect structures with PBEsol, and then, with r²SCAN, each defect's best at each charge that it held. A relaxation stops, often at its first step in the second functional, once it is predicted to gain under 4 meV more in the first or 8 meV in the second, and that gain is counted. One that runs out of steps may have up to 50 meV left. The size correction (after Kumagai and Oba) uses a static permittivity taken as over 200. In our DFT code's perturbation theory with r²SCAN a polar vibration is imaginary, at 34i cm⁻¹, so the crystal has no static permittivity of its own, and that vibration is taken as real and very soft.", "p-type limit: 1.28 eV, counted from the valence-band top into the gap. With the Fermi level there, the O vacancy (2+) costs nothing. This is in the growth that favours p-type doping most, with chemical potentials, counted from the elements at 0 K, of −5.37 eV for Ca, −8.57 eV for Ti and −1.10 eV for O, in equilibrium with O₂ gas at 1000 K and 1 bar and solid Ca₂TiO₄ (structure by analogy).", "In that growth, with the Fermi level at the valence-band top, the formation energies, in the order in which the donors would pin it, are −2.56 eV for the O vacancy (2+), −6.97 eV for Ti on O (6+), −3.42 eV for interstitial Ti (4+), −1.57 eV for Ti on Ca (2+), −2.46 eV for Ca on O (5+, spin 1/2), −2.39 eV for Ti on O (5+, spin 1/2), −1.63 eV for Ca on O (4+), 0.96 eV for Ti on O (4+), 0.74 eV for interstitial Ca (3+, spin 1/2), 0.91 eV for interstitial Ca (2+), 4.05 eV for O on Ca (2+), 4.82 eV for O on Ca (+, spin 1/2) and 6.78 eV for O on Ti (+, spin 1/2). For a lower form of Ca on O (4+) there is only a rough estimate from PBEsol, by which it would pin the Fermi level later. Around the O vacancy (2+), its 2 nearest Ti (at first 1.95 Å away) move about 0.2 Å outwards, and its nearest Ca (at first 2.34 Å away) moves about 0.1 Å outwards.", "n-type limit: −0.97 eV, counted from the conduction-band bottom into the gap, and so inside the band. Only with the Fermi level there would the Ti vacancy (4−) cost nothing. This is in the growth that favours n-type doping most, with chemical potentials, counted from the elements at 0 K, of −1.31 eV for Ca, −0.45 eV for Ti and −5.16 eV for O, in equilibrium with solid TiO from the Materials Project and solid Ca₂TiO₄ (structure by analogy). The limit depends on how stable solid Ca₂TiO₄ really is, for which only a predicted structure was used.", "In that growth, with the Fermi level at the conduction-band bottom, the formation energies, in the order in which the acceptors would pin it, are 3.87 eV for the Ti vacancy (4−), 2.07 eV for Ca on Ti (2−), 2.39 eV for the Ca vacancy (2−), 6.31 eV for O on Ca (4−), 4.33 eV for interstitial O (2−), 13.59 eV for O on Ti (6−), 12.99 eV for O on Ti (5−, spin 1/2), 10.44 eV for O on Ti (4−), 8.08 eV for O on Ca (3−, spin 1/2), 12.78 eV for O on Ti (3−, spin 1/2), 9.14 eV for O on Ca (2−), 6.10 eV for interstitial O (−, spin 1/2), 14.94 eV for O on Ti (2−), 12.12 eV for O on Ca (−, spin 1/2) and 17.09 eV for O on Ti (−, spin 1/2). Where a defect costs more at a greater charge, by these energies it never takes that charge with the Fermi level in the gap. Around the Ti vacancy (4−), its 6 nearest O (at first 1.96 Å away) move about 0.15 Å outwards.", "O on Ca (4+), O on Ca (3+) and O on Ti (2+) are left out, since each doesn't hold that charge here, and takes electrons from the valence band or from distant atoms. Ca on O (2+), Ti on O (2+), Ca on O (2−), Ca on O (−), Ti on O (2−) and Ti on O (−) are left out, since each doesn't hold that charge here, and gives electrons to the conduction band or to distant atoms. Whether a defect holds a charge was tested only in PBEsol or r²SCAN, so a state that is left out might be held with the Fermi level between r²SCAN's band edge and HSE06's. The n-type limit lies beyond r²SCAN's own band edge, so such a state could pin the Fermi level sooner. A hole or an electron in a wide orbital that is made of a band's own states is taken to move with that band's edge from r²SCAN to HSE06. The formation energies above include that change, which is 0.67 eV for interstitial Ca (3+, spin 1/2). Far inside a band, a charge state that wasn't calculated can form first. So may one that the defect doesn't hold at the band's edge. Such a limit can therefore be too hopeful, by up to about 1 eV."]}, "run_times": {"this_property": ["Our DFT code, r²SCAN single point (20 atoms, 36 k-points): 8 s on 4 vCPUs (AMD EPYC).", "Our DFT code, HSE06 single point with band energies (20 atoms, 54 k-points, bands at 3 k-points): 67 s on 16 vCPUs (AMD EPYC).", "Our DFT code, r²SCAN single point with band energies (20 atoms, 96 k-points, bands at 4 k-points): 17 s on 4 vCPUs (AMD EPYC).", "Our DFT code, r²SCAN DFPT Γ-point phonons, permittivity and Born charges with their ground state (20 atoms, 72 k-points, further k-points of its own for the field's response): 75 s on 16 vCPUs (AMD EPYC).", "Our DFT code, r²SCAN DFPT Γ-point phonons with their ground state (20 atoms, 280 k-points): 2.1 min on 16 vCPUs (AMD EPYC).", "pydefect, finite-size charge corrections, 94 runs: 1 to 4 s each on 4 vCPUs, summing to 3.3 min.", "Its runs, timed or not, include those on the perfect crystal, and any on an element, but not those behind its hull of competing phases."]}}